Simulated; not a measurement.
{"formula": "CeO2", "space_group": "Fm-3m", "property": "the f ion's valence, multiplet and levels, and the gap that they leave", "method": {"name": "the Hubbard-I limit, starting from the crystal as relaxed in r²SCAN", "program": "Elk 10.2.4; Quantum ESPRESSO 7.5 for the free ion's tabulated level and orbital", "run_in": "PBEsol", "as_run": ["Hubbard-I limit, from all-electron PBEsol without spin in Elk, with Ce's 4f electrons held in its core. The model omits their mixing with the bands, and their crystal field. The count is changed on every Ce at once, so a dilute one's levels may differ."], "by_quantity": ["band gap: PBEsol with Hubbard-I f levels", "effective moment of the f ion: the free ion's multiplets, at 300 K", "position of the lowest empty 4f level, valence of the f ion: Hubbard-I limit"], "in_general": "All-electron PBEsol holds the f electrons in the core. Half an electron more or fewer gives the energy to gain or lose one. The free ion's multiplets are added, scaled to the lanthanides' measured spectra and ionisation energies (NIST). Mixing, crystal field and relaxation are left out. The loss energy is within 0.4 eV of EuO's and Ce₂O₃'s measured gaps, the gain energy 1 eV under Eu₂O₃'s (arXiv:1203.6771, cond-mat/0503667). Elk gives the crystal's levels, Quantum ESPRESSO the free ion's level and orbital, and TRIQS its multiplets. Our own scripts integrate the orbital's repulsion, add these up and choose the valence.", "caveats": ["PBEsol puts the filled bands too high.", "The f level, and any gap that it sets, moves by about 0.3 eV with the size of the sphere in which the f electrons are held."]}, "notes": ["Hubbard-I limit, from all-electron PBEsol without spin in Elk, with Ce's 4f electrons held in its core. The model omits their mixing with the bands, and their crystal field. The count is changed on every Ce at once, so a dilute one's levels may differ."], "values": {"f_ion's_valence_in_the_Hubbard-I_limit": 4, "energy_to_lift_an_f_electron_into_the_empty_bands_in_the_Hubbard-I_limit_in_eV": null, "energy_to_bring_an_electron_from_the_filled_bands_into_the_f_shell_in_the_Hubbard-I_limit_in_eV": 1.8, "gap_in_the_Hubbard-I_limit_where_it_is_zero_or_a_4f_level_sets_it_in_eV": 1.8, "PBEsol_gap_of_the_bands_other_than_f_at_the_valence_in_the_Hubbard-I_limit_in_eV": 3.7, "free_f_ion's_effective_moment_at_300_K_in_μB": 0}, "structure": {"cell": {"a": 5.438}, "sites": [["Ce", "4a", 0, 0, 0], ["O", "8c", 0.25, 0.25, 0.25]], "relaxed_in": "r²SCAN", "starting_structure": "a measured one from the Crystallography Open Database"}, "notes_on_the_results": {"notes": ["Ce is tetravalent here, with no 4f electrons. For each Ce, it would cost 1.8 eV to bring one in from the filled bands.", "With tetravalent Ce, the other bands have a gap of 3.7 eV, which PBEsol usually makes 1 to 2 eV too small. PBEsol puts the filled bands too high. With Eu³⁺ filling the cells of 15 hosts, the cost of gaining an electron came out 0.2 to 2 eV under the peak of its charge-transfer absorption in them (Dorenbos, J. Mater. Chem. C 11, 8129, 2023), and least so beside Ti, V or S. The smallest gap is that from the filled bands to 4f, here 1.8 eV.", "A tetravalent ion's shell mixes strongly with its neighbours, and so holds up to one electron more than this count."]}, "run_times": {"this_calculation": ["Elk, PBEsol all-electron ground state with f electrons in the core, 3 runs (3 atoms): 17 to 19 s each on 4 vCPUs (AMD EPYC), summing to 54 s.", "Elk, PBEsol all-electron ground state (3 atoms): 12 s on 4 vCPUs (AMD EPYC).", "Together these used 4.4 vCPU-minutes."]}}